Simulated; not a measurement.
{"formula": "Y2FeNi9", "space_group": "Cmmm", "property": "orbital make-up of the electronic states", "method": {"name": "r²SCAN, with Löwdin's projections of the states", "program": "our DFT code", "known_error": "In our tests on 61 crystals, our DFT code and VASP agreed within 0.05 eV on a centre and 1 point on a share nine times in ten, but another choice of orbitals often changes a share by 10 to 60% of itself, and typically moves a centre by 0.1 eV, or by 0.3 for an early metal's d and 0.7 for a metal's p."}, "notes": ["Our DFT code projects the states on free atoms' orbitals, made orthogonal by Löwdin's method, and our own script averages over energy, so counts and shares are approximate.", "A shell's centre is the mean energy of the middle 80% of its filled states, over all its element's atoms, and its marks are the means around their 10% and 90% points. Its count includes its share of the bonds, so a formally empty shell has one too.", "Energies are from the Fermi level, and states are counted down to −12 eV, or −17 for Y 4d. A shell may have gaps between its marks, so its centre is a mean and needn't be a level. Weight in a distant band can pull a mark far out, and the centre too.", "Densities of states are of both spins, and are converged to about 5%, except beside narrow peaks and in dips. Those at the Fermi level are averaged over about 0.1 eV, so beside a steep edge they take in its tail.", "The rest of the states lies in shells that aren't named, such as most elements' outer s, or in no orbital, as between the atoms. Most metals' empty p shells aren't projected on, so their neighbours' counts and shares take in part of that weight.", "The d shell of Y is wide enough to take in part of the neighbours' states, so its weight in the filled states and at the Fermi level can be too high.", "The remaining notes are on the crystal's structure and ground state.", "r²SCAN puts the magnetic metals Cr, Fe and Co too low in energy beside many of their compounds, so one that has been made can seem unstable, most of all where that element is among its competing phases.", "r²SCAN can give a metal moments that are too large, or that the real one lacks, and can choose the wrong order."], "structure": {"cell": {"a": 4.914, "b": 8.332, "c": 7.872}, "sites": [["Y", "4k", 0, 0, 0.2563], ["Fe", "2b", 0.5, 0, 0], ["Ni", "2c", 0.5, 0, 0.5], ["Ni", "4e", 0.25, 0.25, 0], ["Ni", "4f", 0.25, 0.25, 0.5], ["Ni", "8n", 0, 0.3351, 0.2501]], "relaxed_in": "r²SCAN", "starting_structure": "a guess, made by putting other elements into another crystal's structure, and relaxing or resizing it with learned potentials"}, "values": {"filled_shells": {"Y 4d": {"electrons_per_atom": 2.3, "centre_eV": -2.79, "lower_mark_eV": -5.1, "upper_mark_eV": -0.7}, "Fe 3d": {"electrons_per_atom": 6.6, "centre_eV": -3.35, "lower_mark_eV": -4.9, "upper_mark_eV": -1.1}, "Ni 3d": {"electrons_per_atom": 8.8, "centre_eV": -2.0, "lower_mark_eV": -3.6, "upper_mark_eV": -0.6}}, "states_at_the_fermi_level_per_eV_per_atom": 0.68, "mean_states_per_eV_per_atom_in_ranges_from_the_fermi_level": {"−1.5 to 0 eV": 1.82, "−0.3 to 0 eV": 0.71, "0 to 0.3 eV": 0.57, "0 to 1.5 eV": 0.67}, "shares_at_the_fermi_level_percent": {"Ni 3d": 69, "Y 4d": 8, "Fe 3d": 7, "the rest": 16}, "states_at_the_fermi_level_per_eV_per_atom_of_its_element": {"Y 4d": 0.31, "Fe 3d": 0.56, "Ni 3d": 0.63}}, "ground_state": {"method": "r²SCAN", "program": "our DFT code", "energy_above_hull_meV_per_atom": 4, "magnetic_order": "ferromagnetic"}, "notes_on_the_results": {"notes": ["Within 1.5 eV of the Fermi level the density of states, per eV and atom and averaged over about 0.1 eV, is highest (2.50) at −1.15 eV. Within 1.5 eV of the Fermi level it is lowest (0.54) at +0.20 eV."]}, "run_times": {"this_property": ["Our DFT code, r²SCAN single point with density of states (12 atoms, 405 k-points, 2,304-point k-mesh for the density of states, spin-polarised): 1.8 min on 16 vCPUs (AMD EPYC)."]}}